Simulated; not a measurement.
{"formula": "MnFeZn2", "space_group": "I4/mmm", "property": "electric field gradients and quadrupole couplings", "method": {"name": "r²SCAN", "program": "dft", "known_error": "In our tests on 74 crystals, none a known magnet or with a U, 83 quadrupole couplings lay typically 10% from the measured ones, but small ones can be far off, and in four salts with nearly degenerate d orbitals Fe's Mössbauer splittings were mostly 1.6 to 3 times too large."}, "notes": ["The gradients are for atoms at rest. Vzz is the tensor's principal value of largest size. A coupling is the size of eQVzz/h, for the isotope's tabulated quadrupole moment Q (Stone, IAEA, INDC(NDS)-0833, 2021).", "The gradients are those of the magnetic state, whose order, uneven filling of the orbitals or slight distortion can give a site a gradient or an asymmetry that the structure's symmetry forbids. Where it makes a site's atoms differ, the largest is given. An NQR line leaves out the hyperfine field of that order, which would split it.", "The remaining notes are on the crystal's structure and ground state.", "r²SCAN puts the magnetic metals Cr, Fe and Co too low in energy beside many of their compounds, so one that has been made can seem unstable, most of all where that element is among its competing phases.", "r²SCAN can give a metal moments that are too large, or that the real one lacks, and can choose the wrong order."], "caution": "Some of these results are doubtful; see the notes after them.", "values": {"sites": {"Mn": {"Vzz_1e21_V_per_m2": 3.78, "asymmetry": 0.0, "Vzz_axis": "along c", "isotope": "55Mn", "quadrupole_coupling_size_MHz": 30.2, "highest_NQR_line_MHz": 9.05}, "Fe": {"Vzz_1e21_V_per_m2": 6.68, "asymmetry": 0.0}, "Zn": {"Vzz_1e21_V_per_m2": -3.69, "asymmetry": 0.0, "isotope": "67Zn", "quadrupole_coupling_size_MHz": 10.9, "highest_NQR_line_MHz": 3.27}}}, "structure": {"cell": {"a": 3.733, "c": 7.519}, "sites": [["Mn", "2a", 0, 0, 0], ["Fe", "2b", 0, 0, 0.5], ["Zn", "4d", 0, 0.5, 0.25]], "relaxed_in": "r²SCAN", "starting_structure": "a calculated one from the Alexandria database"}, "ground_state": {"method": "r²SCAN", "program": "dft", "energy_above_hull_meV_per_atom": 24, "magnetic_order": "ferromagnetic"}, "notes_on_the_results": {"notes": ["By Löwdin's projections, Mn's d orbitals hold 5.85 electrons, and dxy + dx²−y² − (dxz + dyz)/2 − dz² is +0.03, with z along the axis of Vzz. These counts move charge from anions to cations, so they compare only between sites with like neighbours, and to about 0.03 electron. A positive imbalance makes Vzz more positive, but uneven p orbitals, which aren't counted, often outweigh it.", "At Fe and Zn, a coarser mesh of k-points may change the gradient by up to a quarter, or by 0.04 × 10²¹ V/m² where it is small."]}, "run_times": {"this_property": ["r²SCAN single point with electric field gradients, 2 runs (4 atoms, spin-polarised): 28 s (7,776 k-points) and 87 s (21,296 k-points) on 16 vCPUs (AMD EPYC).", "r²SCAN single point (4 atoms, 3,888 k-points, spin-polarised): 35 s on 4 vCPUs (AMD EPYC).", "Together these used 33 vCPU-minutes."]}}